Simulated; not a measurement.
{"material": "amorphous SiO₂/largely crystalline HfO₂ with an oxide layer of Li", "family": "dipole layers between amorphous silica and largely crystalline hafnia", "design": {"dopant": "Li", "codopant": null, "share": 50}, "added_cations_1e14_per_cm2": {"Li": 7.26}, "method": "Learned potentials made this structure. NEP89 quenched the two films, and PET-MAD relaxed them, and then, with every mass set to 25 u, melted the middle of the stack at 5000 K, held it at 3200 K for 4.5 ps, cooled it to 1400 K in 9 ps and then to 100 K, and relaxed it. r²SCAN at 500 eV (PAW, Γ point, dipole correction) then relaxed it for up to 12 steps, towards 0.12 eV/Å. Atoms tagged 0 stayed where the potentials put them, and those tagged 2 moved as one body. The undoped stacks' and crystalline oxides' values were calculated beforehand in the DFT code, with the same PAW files. A threshold shift is the vacuum step of a blank, which is the same stack with a layer of HfO₂, less this stack's.", "check_against_measurements": "This method missed its check: for six elements, differences between mean shifts were 0.32 V off, where 0.25 was allowed and predicting no change gives 0.44. That supports a large change's direction, and not its size. The other quantities are unchecked. No measured shift was compared for Li.", "limits": "There is no silicon channel, gate metal or fixed charge, and the layer was put at the interface by hand. The potentials have no explicit long-range electrostatics. PET-MAD's energies favour large dipoles more than r²SCAN's do, so it probably exaggerates differences between layers. The slab's free faces can set its gap. The melt's height is fixed by an assumed volume for each oxide, which the added thickness mostly repeats.", "note": "This is one small glass. Its step scatters from glass to glass by 0.6 to 1.2 V, depending on the layer, so only the mean of many is a prediction. A state's shares are as the DFT code divides it among the atoms, and another division would give other shares.", "zero_of_the_shifts": "The blank only adds HfO₂ to HfO₂, which should shift nothing, yet its vacuum step lies 0.26 ± 0.05 V from that of the stack with no layer, for an unknown cause. So the zero of these shifts is unsure by about that much, and those from the blank were mostly more negative than the measured ones.", "threshold_shift_of_all_cells_V": {"mean": -0.852, "standard_error": 0.079, "cells": 126, "mean_from_the_stack_with_no_layer": -0.586}, "r2SCAN": {"vacuum_step_hafnia_less_silica_eV": -0.883, "slab_gap_eV": 4.028, "highest_filled_state_shares": {"Si": 0.02, "O": 0.93, "Hf": 0.01, "Li": 0.04}, "lowest_empty_state_shares": {"Si": 0.0, "O": 0.39, "Hf": 0.61, "Li": 0.0}, "threshold_shift_V": -0.078, "largest_force_left_eV_per_angstrom": 0.109, "dopants": {"Li": {"effective_coordination_number": 3.01, "oxygen_bond_angstrom": 1.949, "share_of_its_oxygens_on_Si": 0.78, "share_of_its_oxygens_on_Hf": 0.61}}, "Si_O_Si_bridges": 40, "oxygens_on_one_Si": 16, "O_O_bonds": 0}, "structure_from_the_learned_potentials": {"cell_angstrom": [10.5, 10.5, 27.0], "elements": "Si O Si O O Si Si O Si O O O O Si O Si O O O O Si O Si O O Si Si Si O O O O Si O O Si O O O Si O O O Si O Si O O O O O O O Si Si O O O O O O O Si Si Si O Si O O Si O O Hf Hf Hf Hf Hf O O O Hf Hf O Hf Hf O O O O O O Hf O O O O O O Hf Hf O Hf O O O O O O Hf O O O Hf O Hf O Hf Hf O O O O O Hf O Hf O O O O O Hf Hf O Hf Hf O O O O O O O O Li Li Li O O Li O Li Li Li O Li", "tags": "111100101001000000000101111000010101001010100010101100110001111111110011222122222111221121121212111112121112121222121121221212121221122121112122111111111111", "positions_angstrom": [[7.838, 5.088, 8.706], [4.185, 5.613, 11.436], [0.24, 1.516, 11.133], [0.096, 0.277, 12.144], [0.617, 8.298, 5.564], [5.634, 7.336, 8.244], [8.371, 7.875, 13.573], [6.863, 6.361, 8.694], [1.251, 7.534, 11.071], [8.092, 10.269, 7.64], [0.619, 5.64, 5.7], [5.508, 0.987, 13.947], [3.835, 1.949, 5.074], [0.667, 4.243, 6.53], [4.625, 6.351, 7.418], [8.202, 0.136, 6.046], [4.425, 3.103, 7.315], [7.179, 9.641, 5.234], [0.771, 4.534, 8.128], [8.822, 2.155, 8.274], [4.677, 1.736, 8.153], [9.261, 5.901, 8.574], [8.435, 2.931, 6.908], [2.444, 10.416, 9.794], [9.726, 2.762, 11.223], [4.261, 7.222, 11.017], [3.027, 1.194, 10.633], [1.352, 7.004, 6.16], [7.817, 1.752, 5.923], [5.42, 7.312, 5.072], [9.778, 3.491, 6.208], [0.46, 8.704, 10.146], [3.579, 0.453, 5.717], [7.308, 2.852, 12.306], [2.006, 3.444, 6.097], [3.994, 1.354, 13.581], [9.753, 10.49, 5.565], [1.272, 7.04, 7.793], [3.803, 0.891, 11.992], [5.799, 8.831, 5.638], [5.056, 7.765, 9.695], [2.869, 7.014, 5.611], [1.758, 2.155, 11.092], [7.788, 0.97, 8.689], [6.238, 1.427, 8.478], [0.658, 9.84, 6.062], [8.676, 6.456, 12.95], [2.009, 0.063, 5.507], [0.796, 6.158, 10.273], [0.725, 9.852, 7.671], [7.878, 1.154, 10.323], [8.624, 9.211, 12.671], [3.978, 0.544, 7.295], [3.627, 3.347, 5.919], [4.745, 5.948, 13.029], [0.006, 0.724, 9.701], [5.976, 8.555, 7.231], [4.214, 4.76, 5.32], [7.401, 4.099, 7.43], [4.908, 7.571, 12.506], [0.953, 7.405, 12.611], [3.973, 1.962, 9.587], [0.109, 3.282, 14.591], [0.38, 5.976, 8.73], [8.098, 2.746, 10.947], [7.0, 8.01, 14.456], [0.969, 9.996, 9.262], [9.163, 3.994, 14.88], [4.566, 9.791, 5.156], [4.319, 6.324, 5.816], [1.108, 4.271, 13.788], [2.802, 7.834, 10.761], [6.78, 4.475, 20.396], [9.368, 2.722, 21.495], [4.118, 9.724, 21.487], [2.876, 4.385, 15.442], [9.37, 9.722, 21.492], [8.221, 0.975, 21.92], [5.371, 6.223, 19.912], [2.65, 6.224, 20.107], [1.534, 4.475, 20.398], [5.509, 6.268, 17.75], [3.428, 10.463, 17.351], [0.072, 2.947, 17.863], [9.367, 6.221, 21.494], [5.412, 4.478, 21.871], [0.046, 1.773, 14.123], [1.424, 4.432, 18.354], [0.161, 7.977, 21.861], [4.257, 7.726, 17.417], [6.144, 1.073, 18.136], [1.534, 7.975, 20.391], [0.65, 10.118, 15.871], [8.22, 4.475, 21.922], [9.528, 4.779, 17.582], [0.161, 4.47, 21.868], [8.226, 0.605, 14.628], [0.968, 1.034, 18.117], [2.231, 0.964, 16.229], [9.929, 10.319, 14.044], [2.931, 0.495, 14.455], [6.783, 7.97, 20.392], [5.958, 5.088, 13.522], [2.647, 2.727, 20.111], [6.266, 9.704, 16.241], [4.362, 4.84, 16.87], [7.127, 6.177, 16.448], [0.123, 2.717, 19.912], [5.158, 2.914, 17.676], [7.902, 6.221, 20.101], [9.585, 7.637, 17.356], [5.368, 2.733, 19.911], [6.784, 0.975, 20.393], [2.647, 9.725, 20.099], [0.039, 9.49, 17.708], [5.41, 0.976, 21.859], [7.447, 0.96, 16.403], [5.04, 9.489, 17.816], [8.221, 7.968, 21.92], [1.615, 5.872, 16.033], [7.896, 2.726, 20.106], [2.971, 7.978, 21.918], [8.787, 2.351, 17.164], [4.118, 2.726, 21.497], [1.385, 8.025, 18.294], [1.532, 0.974, 20.393], [6.693, 8.012, 18.268], [2.97, 0.973, 21.918], [3.499, 5.797, 14.082], [0.12, 9.726, 19.907], [5.411, 7.975, 21.864], [7.826, 8.184, 16.356], [7.951, 4.295, 16.463], [2.97, 4.478, 21.928], [4.119, 6.225, 21.497], [0.565, 6.234, 17.674], [5.37, 9.72, 19.904], [7.796, 4.086, 10.001], [8.646, 10.017, 17.242], [3.484, 2.571, 16.611], [0.126, 6.22, 19.914], [9.384, 8.361, 14.856], [0.161, 0.97, 21.866], [7.894, 9.722, 20.11], [1.896, 6.894, 14.23], [5.822, 3.23, 13.541], [5.79, 9.495, 14.295], [3.667, 2.967, 13.791], [6.554, 4.38, 18.273], [7.15, 1.117, 13.111], [1.05, 3.026, 16.016], [10.406, 5.834, 12.931], [7.66, 4.916, 12.931], [2.399, 3.722, 12.469], [6.457, 2.84, 16.124], [9.473, 9.572, 11.144]]}, "structure_after_r2SCAN": {"cell_angstrom": [10.5, 10.5, 27.0], "elements": "Si O Si O O Si Si O Si O O O O Si O Si O O O O Si O Si O O Si Si Si O O O O Si O O Si O O O Si O O O Si O Si O O O O O O O Si Si O O O O O O O Si Si Si O Si O O Si O O Hf Hf Hf Hf Hf O O O Hf Hf O Hf Hf O O O O O O Hf O O O O O O Hf Hf O Hf O O O O O O Hf O O O Hf O Hf O Hf Hf O O O O O Hf O Hf O O O O O Hf Hf O Hf Hf O O O O O O O O Li Li Li O O Li O Li Li Li O Li", "tags": "111100101001000000000101111000010101001010100010101100110001111111110011222122222111221121121212111112121112121222121121221212121221122121112122111111111111", "positions_angstrom": [[7.849, 5.106, 8.672], [4.168, 5.67, 11.346], [0.219, 1.552, 11.084], [0.118, 0.262, 12.032], [0.617, 8.298, 5.564], [5.634, 7.336, 8.244], [8.145, 8.012, 13.256], [6.863, 6.361, 8.694], [1.157, 7.587, 11.006], [8.092, 10.269, 7.64], [0.619, 5.64, 5.7], [5.339, 1.198, 13.974], [3.835, 1.949, 5.074], [0.667, 4.243, 6.53], [4.625, 6.351, 7.418], [8.202, 0.136, 6.046], [4.425, 3.103, 7.315], [7.179, 9.641, 5.234], [0.771, 4.534, 8.128], [8.822, 2.155, 8.274], [4.677, 1.736, 8.153], [9.255, 5.922, 8.472], [8.435, 2.931, 6.908], [2.428, 10.44, 9.79], [9.68, 2.777, 11.192], [4.166, 7.273, 10.936], [3.003, 1.228, 10.608], [1.352, 7.004, 6.16], [7.817, 1.752, 5.923], [5.42, 7.312, 5.072], [9.778, 3.491, 6.208], [0.387, 8.744, 10.069], [3.579, 0.453, 5.717], [7.144, 2.907, 12.177], [2.006, 3.444, 6.097], [3.81, 1.513, 13.516], [9.753, 10.49, 5.565], [1.272, 7.04, 7.793], [3.801, 0.913, 11.955], [5.799, 8.831, 5.638], [5.035, 7.813, 9.668], [2.869, 7.014, 5.611], [1.734, 2.201, 11.039], [7.788, 0.97, 8.689], [6.238, 1.427, 8.478], [0.658, 9.84, 6.062], [8.474, 6.598, 12.633], [2.009, 0.063, 5.507], [0.698, 6.185, 10.26], [0.725, 9.852, 7.671], [7.869, 1.152, 10.319], [8.441, 9.336, 12.357], [3.978, 0.544, 7.295], [3.627, 3.347, 5.919], [4.609, 6.039, 12.959], [0.002, 0.788, 9.632], [5.976, 8.555, 7.231], [4.214, 4.76, 5.32], [7.401, 4.099, 7.43], [4.699, 7.681, 12.448], [0.854, 7.547, 12.545], [3.966, 1.985, 9.575], [-0.247, 3.438, 14.264], [0.361, 5.982, 8.704], [8.061, 2.778, 10.904], [6.737, 8.179, 14.069], [0.956, 10.038, 9.243], [8.813, 4.203, 14.454], [4.566, 9.791, 5.156], [4.319, 6.324, 5.816], [0.84, 4.382, 13.51], [2.704, 7.824, 10.616], [6.294, 4.706, 20.025], [8.882, 2.953, 21.124], [3.631, 9.955, 21.117], [2.448, 4.57, 15.213], [8.884, 9.953, 21.121], [7.735, 1.206, 21.549], [4.885, 6.454, 19.541], [2.163, 6.455, 19.736], [1.048, 4.706, 20.028], [5.065, 6.501, 17.394], [2.984, 10.737, 17.175], [-0.496, 3.172, 17.498], [8.881, 6.452, 21.123], [4.925, 4.709, 21.5], [-0.259, 1.912, 13.842], [0.902, 4.654, 17.992], [-0.325, 8.208, 21.49], [3.84, 7.961, 16.954], [5.713, 1.288, 17.713], [1.048, 8.206, 20.02], [0.314, 10.256, 15.587], [7.733, 4.706, 21.552], [9.037, 5.014, 17.15], [-0.326, 4.701, 21.498], [7.936, 0.736, 14.24], [0.466, 1.264, 17.773], [1.806, 1.175, 16.004], [9.662, 10.422, 13.809], [2.717, 0.647, 14.324], [6.297, 8.201, 20.022], [5.852, 5.224, 13.486], [2.161, 2.958, 19.74], [5.801, 9.846, 15.828], [3.889, 5.049, 16.642], [6.671, 6.415, 16.107], [-0.364, 2.948, 19.542], [4.747, 3.138, 17.342], [7.415, 6.452, 19.73], [9.077, 7.868, 17.103], [4.882, 2.964, 19.541], [6.298, 1.206, 20.022], [2.16, 9.957, 19.729], [-0.475, 9.716, 17.384], [4.924, 1.207, 21.489], [6.876, 1.172, 15.83], [4.613, 9.712, 17.438], [7.735, 8.199, 21.549], [1.197, 6.104, 15.704], [7.41, 2.958, 19.735], [2.484, 8.21, 21.547], [8.27, 2.585, 16.68], [3.631, 2.957, 21.126], [0.904, 8.247, 17.928], [1.045, 1.206, 20.022], [6.225, 8.253, 17.922], [2.484, 1.204, 21.548], [3.302, 5.914, 13.925], [-0.367, 9.957, 19.536], [4.925, 8.206, 21.493], [7.408, 8.398, 16.01], [7.486, 4.528, 15.986], [2.484, 4.709, 21.557], [3.633, 6.456, 21.126], [0.081, 6.458, 17.32], [4.884, 9.952, 19.534], [7.824, 4.126, 9.97], [8.177, 10.264, 16.784], [3.042, 2.794, 16.315], [-0.36, 6.451, 19.543], [9.088, 8.468, 14.584], [-0.325, 1.201, 21.496], [7.407, 9.953, 19.74], [1.812, 7.224, 14.15], [5.656, 3.353, 13.49], [5.335, 9.408, 13.925], [3.449, 3.11, 13.568], [6.13, 4.604, 17.904], [6.83, 1.125, 12.761], [0.597, 3.234, 15.738], [10.234, 6.031, 12.905], [7.529, 5.006, 12.716], [2.194, 3.83, 12.254], [5.967, 3.124, 15.71], [9.399, 9.698, 10.927]]}, "run_times": ["melt and quench of 2 cells with the learned potential PET-MAD, 64 runs (156 atoms): 1,979 to 5,468 s each on 4 vCPUs (AMD EPYC, Intel Xeon).", "r²SCAN relaxation, 126 runs (156 atoms): 79 to 797 s each on 16 vCPUs (AMD EPYC, Intel Xeon).", "HSE06 single point, 4 runs (156 atoms): 360 to 636 s each on 16 vCPUs (AMD EPYC, Intel Xeon)."]}